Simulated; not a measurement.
{"formula": "AgAuSb4", "space_group": "P2_1/c", "property": "Mössbauer parameters", "of": {"nucleus": "121Sb"}, "method": {"name": "r²SCAN+rVV10", "program": "dft", "known_error": "In our tests its isomer shifts missed 16 measured ones by 0.5 mm/s on average, and its quadrupole couplings missed 83 measured ones of various elements, three of them Sb's, by 10% in the median."}, "notes": ["The parameters are for atoms at rest. Velocities are for the γ ray of 37.13 keV. The coupling is eQVzz, for the ground level's tabulated quadrupole moment Q of −543 mb (Stone, IAEA, INDC(NDS)-0833, 2021). A site's number counts its element's sites in the structure's order.", "The isomer shift is against InSb, from the density at the nucleus by a straight line that is fitted to the measured shifts of 16 sites. In our tests that line put InSb itself at +0.47 mm/s, and not at zero. How well it ranks similar crystals hasn't been tested.", "Spin–orbit coupling is left out, which can move the gradients at and beside Au and Sb. In our tests it moved some heavy elements' by next to nothing, and Bi's in Bi₂Se₃ by over half.", "Where the asymmetry is near 1, the signs and Vzz's axis say little."], "caution": "Some of these results are doubtful; see the notes after them.", "values": {"sites": {"Sb1": {"isomer_shift_mm_per_s": -2.06, "quadrupole_coupling_mm_per_s": -1.61, "Vzz_1e21_V_per_m2": 3.67, "asymmetry": 0.53, "Vzz_axis": "at 13° to its shortest bond (to Au)"}, "Sb2": {"isomer_shift_mm_per_s": -2.12, "quadrupole_coupling_mm_per_s": -1.73, "Vzz_1e21_V_per_m2": 3.96, "asymmetry": 0.95, "Vzz_axis": "at 42° to its shortest bond (to Au)"}}, "mean_isomer_shift_mm_per_s": -2.09}, "structure": {"cell": {"a": 6.725, "b": 6.712, "c": 6.7, "beta": 90.48}, "sites": [["Ag", "2a", 0, 0, 0], ["Au", "2d", 0.5, 0, 0.5], ["Sb", "4e", 0.1248, 0.1231, 0.3787], ["Sb", "4e", 0.377, 0.6237, 0.3745]], "relaxed_in": "r²SCAN+rVV10", "starting_structure": "a calculated one from the Alexandria database"}, "ground_state": {"method": "r²SCAN+rVV10", "program": "dft", "energy_above_hull_meV_per_atom": 74, "magnetic_order": "none"}, "notes_on_the_results": {"notes": ["At Sb1, a coarser mesh of k-points changes the quadrupole coupling by 0.19 mm/s.", "At Sb2, a coarser mesh of k-points changes the quadrupole coupling by 0.14 mm/s.", "By Löwdin's projections, Sb1's valence shell holds 1.82 s and 3.38 p electrons, of which the p orbital along the axis of Vzz holds 1.13 electrons, and the two across it 1.13 each on average; Sb2's valence shell holds 1.82 s and 3.34 p electrons, of which the p orbital along the axis of Vzz holds 1.13 electrons, and the two across it 1.11 each on average. These counts move charge from anions to cations, so they compare only between sites with like neighbours, and to about 0.03 electron. In our tests an imbalance of under 0.2 electron followed the gradient poorly. In a few test crystals an s electron was worth about −19 mm/s of shift, and a p electron +1."]}, "run_times": {"this_property": ["r²SCAN+rVV10 single point with electric field gradients, 2 runs (12 atoms): 19 s (288 k-points) and 27 s (600 k-points) on 16 vCPUs (AMD EPYC).", "r²SCAN+rVV10 single point (12 atoms, 288 k-points): 39 s on 16 vCPUs (Intel Xeon).", "Together these used 23 vCPU-minutes."]}}